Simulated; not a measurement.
{"formula": "SrCa2N2", "space_group": "P-3m1", "property": "dielectric response", "method": {"name": "r²SCAN perturbation theory, at 0 K", "program": "dft", "known_error": "In our tests against measurements, in r²SCAN, electronic permittivities of main-group and closed-shell compounds were typically 4% too high (65 crystals), and static ones from 20 to 40 were 16% off (20, mostly measured at room temperature)."}, "notes": ["The indices and the reflectance, at normal incidence, hold well below the gap and above the vibrations, and the polarisability is by Clausius and Mossotti's relation. A single permittivity is a mean over directions, and the single index and the reflectance follow from the mean electronic permittivity. The principal indices are listed lowest first, and the birefringence is their spread.", "Tensors have x along a and y in the plane of a and b, and a Born tensor is that of the atom at its site's listed position, with a row for each direction of the field.", "The listed frequencies are harmonic, at Γ and transverse, with each degenerate set given once. Stability away from Γ wasn't calculated.", "The remaining notes are on the crystal's structure and ground state.", "The gap in r²SCAN is typically 20 to 30% too narrow, by our tests."], "caution": "Some of these results are doubtful; see the notes after them.", "values": {"static_permittivity": 24.0, "electronic_permittivity": 5.5, "ionic_permittivity": 18.5, "refractive_index": 2.35, "principal_refractive_indices": [2.321, 2.321, 2.393], "birefringence": 0.072, "reflectance_below_the_gap": 0.162, "electronic_polarisability_Å3_per_formula_unit": 13.2, "static_permittivity_tensor": [[21.9, 0, 0], [0, 21.9, 0], [0, 0, 28.2]], "electronic_permittivity_tensor": [[5.39, 0, 0], [0, 5.39, 0], [0, 0, 5.73]], "born_charges_e": [{"site": "Sr", "mean": 2.3, "tensor": [[2.33, 0, 0], [0, 2.33, 0], [0, 0, 2.23]]}, {"site": "Ca", "mean": 1.92}, {"site": "N", "mean": -3.07, "tensor": [[-3.09, 0, 0], [0, -3.09, 0], [0, 0, -3.03]]}], "infrared_active_frequencies_cm-1": [88, 180, 231, 366], "permittivity_that_each_adds": [7.17, 5.95, 1.55, 3.86], "other_optical_frequencies_cm-1": [171, 210, 366, 407], "highest_polar_longitudinal_frequency_cm-1": 535}, "structure": {"cell": {"a": 3.973, "c": 6.75}, "sites": [["Sr", "1a", 0, 0, 0], ["Ca", "2d", "1/3", "2/3", 0.3515], ["N", "2d", "1/3", "2/3", 0.7442]], "relaxed_in": "r²SCAN", "starting_structure": "a calculated one from the Alexandria database"}, "ground_state": {"method": "r²SCAN", "program": "dft", "energy_above_hull_meV_per_atom": 37, "magnetic_order": "none"}, "notes_on_the_results": {"notes": ["The k-mesh may be coarse for the vibrations. It wasn't refined further, since a small error in their forces would change the static permittivity by under 4%.", "Of the 18.5 that the ions add to the mean permittivity, 7.17 comes from the vibration at 88 cm⁻¹ (kinetic energy 55% Sr, 30% Ca and 15% N), 5.95 from that at 180 cm⁻¹ (69% N and 31% Sr) and 3.86 from that at 366 cm⁻¹ (71% N and 29% Ca). The polar vibrations' mean frequency, weighted by what each adds and taken over inverse squares, is 126 cm⁻¹.", "The lowest optical vibration's kinetic energy is 55% Sr, 30% Ca and 15% N, and the highest one's 85% N and 15% Ca.", "The structure's symmetry forbids piezoelectricity."]}, "run_times": {"this_property": ["r²SCAN DFPT Γ-point phonons, permittivity and Born charges with their ground state (5 atoms, 196 k-points, further k-points of its own for the field's response): 14 s on 16 vCPUs (AMD EPYC)."]}}